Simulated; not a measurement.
{"formula": "BaYAuTe2Se", "space_group": "Cmcm", "property": "lattice thermal conductivity", "of": {"temperature_K": 300}, "method": {"name": "harmonic phonons by finite displacements in r²SCAN+rVV10", "program": "Our DFT code for the forces and phonopy 4.13 for the interpolation, with our own scripts for the force constants and sums", "known_error": "In our tests of r²SCAN, 11 of 136 crystals with a measured structure had an imaginary mode, and in 7 crystals whose lowest mode was at 20i to 73i cm⁻¹, VASP's lay within 9 cm⁻¹ of it."}, "notes": ["Wavevectors q are in the reciprocal axes of the conventional cell. After ≡ comes the shortest equivalent one.", "The values leave out spin–orbit coupling.", "The remaining notes are on the crystal's structure and ground state.", "Without spin–orbit coupling, a narrow gap in r²SCAN+rVV10 of a compound of Sb, Te, Hg or Tl can be too wide as well as too narrow.", "With spin–orbit coupling a gap in r²SCAN+rVV10 is usually too narrow, so it needn't be nearer the real one than the gap without."], "structure": {"cell": {"a": 4.404, "b": 14.758, "c": 10.931}, "sites": [["Ba", "4c", 0, 0.2613, 0.25], ["Y", "4a", 0, 0, 0], ["Au", "4c", 0, 0.5304, 0.25], ["Te", "8f", 0, 0.3569, 0.5513], ["Se", "4c", 0, 0.9268, 0.25]], "relaxed_in": "r²SCAN+rVV10", "starting_structure": "a calculated one from the Open Quantum Materials Database"}, "values": {"conductivity_W_per_m_K": null}, "ground_state": {"method": "r²SCAN+rVV10", "program": "our DFT code", "energy_above_hull_meV_per_atom": 39, "magnetic_order": "none"}, "notes_on_the_results": {"notes": ["No conductivity was calculated, since the Boltzmann equation needs every phonon to be real.", "There are imaginary modes at 4 of the 6 wavevectors that were calculated. The lowest calculated mode is 24i cm⁻¹ at the zone-boundary point q = (1, 0, 0) ≡ (0, 1, 0). It has 74% of its kinetic energy on Au and 13% on Te, and moves the atoms mostly along a. Au moves furthest. So the crystal would probably distort at 0 K, unless zero-point motion prevents it. Heat can make such a structure stable, which harmonic phonons can't show."]}, "run_times": {"this_property": ["Our DFT code, r²SCAN+rVV10 single point, 55 runs: from 16 s (12 atoms, 192 k-points) to 89 s (24 atoms, 96 k-points) on 16 vCPUs (AMD EPYC), summing to 52 min.", "Our DFT code, r²SCAN DFPT permittivity and Born charges with their ground state (12 atoms, 80 k-points, further k-points of its own for the field's response): 95 s on 16 vCPUs (AMD EPYC).", "phonopy, phonon spectrum and thermal properties from given force constants (12 atoms): 3 s on 4 vCPUs (AMD EPYC).", "phonopy, phonon density of states from given force constants (12 atoms): 2 s on 4 vCPUs (AMD EPYC).", "Together these used 14 vCPU-hours."]}}